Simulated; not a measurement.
{"formula": "Ca2AlTaO6", "space_group": "P2_1/c", "property": "relaxed structure and ground state", "method": {"name": "PBE+D3", "program": "dft", "in_general": "The crystal is relaxed with density functional theory in a plane-wave PAW code, using PBE+D3, with spin. That is PBE, a GGA functional, with the D3(BJ) correction for dispersion forces. DFT starts from a learned potential's guess (PET-MAD or PET-OMat) where that lies near the starting structure, and from the starting structure too where the guess goes far. A few collinear magnetic orders are tried wherever a moment survives, and the relaxation keeps the starting symmetry unless such an order lowers it. All this is at 0 K, for perfectly ordered crystals, without zero-point energy, spin–orbit coupling or a Hubbard U."}, "values": {"volume_Å3_per_atom": 11.12, "density_g_per_cm3": 5.74, "formation_energy_eV_per_atom": -3.16, "band_gap_eV": 4.31, "least_direct_gap_eV": 4.41, "magnetic_order": "none"}, "structure": {"cell": {"a": 5.364, "b": 5.438, "c": 9.31, "beta": 125.04}, "sites": [["Ca", "4e", 0.2409, 0.0379, 0.7489], ["Al", "2a", 0, 0, 0], ["Ta", "2d", 0.5, 0, 0.5], ["O", "4e", 0.1671, 0.2159, 0.4612], ["O", "4e", 0.2448, 0.7074, 0.4604], ["O", "4e", 0.3202, 0.0175, 0.245]], "relaxed_in": "PBE+D3", "starting_structure": "a calculated one from the Open Quantum Materials Database", "before_relaxation": {"space_group": "P2_1/c", "cell": {"a": 5.363, "b": 5.422, "c": 9.299, "beta": 125.05}, "sites": [["Ca", "4e", 0.2402, 0.0368, 0.7486], ["Al", "2a", 0, 0, 0], ["Ta", "2d", 0.5, 0, 0.5], ["O", "4e", 0.1678, 0.2178, 0.4607], ["O", "4e", 0.2423, 0.7085, 0.4599], ["O", "4e", 0.3206, 0.0173, 0.2447]]}}, "notes_on_the_results": {"notes": ["Relaxed Ca₂AlTaO₆: space group P2_1/c, 20 atoms in the primitive cell, 11.12 Å³ per atom, 5.74 g/cm³", "Neighbours: Ca has 10 O (8 at 2.34 to 2.69 and 2 at 3.05 to 3.06 Å) [2 more O at 3.24 to 3.25 Å]. Al has 6 O (2 at 1.91 and 4 at 1.92 Å) [AlO₆ octahedron]. Ta has 6 O at 1.99 Å [TaO₆ octahedron]. O1 has 1 Al at 1.92 Å, 1 Ta at 1.99 Å (Al–O–Ta 155°) and 3 Ca (1 at 2.37, 1 at 2.60 and 1 at 2.66 Å). O2 has 1 Al at 1.92 Å, 1 Ta at 1.99 Å (Al–O–Ta 155°) and 3 Ca (1 at 2.37, 1 at 2.58 and 1 at 2.69 Å). O3 has 1 Al at 1.91 Å, 1 Ta at 1.99 Å (Al–O–Ta 155°) and 4 Ca (2 at 2.34 to 2.46 and 2 at 3.05 to 3.06 Å). The shortest Ca–Al distance is 3.15 Å, Ca–Ta 3.16 Å, Ca–Ca 3.76 Å and Al–Ta 3.81 Å.", "Formation energy: −3.160 eV per atom, from fcc Ca (space group Fm-3m), fcc Al (space group Fm-3m), bcc Ta (space group Im-3m) and O₂ molecules.", "Magnetism: no moments survive from a start with parallel spins.", "Band gap (PBE+D3): 4.31 eV, indirect, from a point near k = (0.4, 0.33, −0.4) to Γ. The least direct gap is 4.41 eV, at Γ. Here k is in the reciprocal axes of the conventional cell."]}, "run_times": {"this_calculation": ["PBE+D3 single point, 2 runs (20 atoms): 14 s (36 k-points, spin-polarised) and 25 s (200 k-points) on 4 vCPUs (Intel Xeon).", "PBE+D3 relaxation (20 atoms, 36 k-points, 5 steps): 15 s on 4 vCPUs (Intel Xeon).", "PBE+D3 single point with band energies (20 atoms, 36 k-points, bands at 97 k-points): 8 s on 16 vCPUs (AMD EPYC).", "PBE+D3 single point with band energies, 2 runs (20 atoms, 36 k-points): 10 s (bands at 10 k-points) and 16 s (bands at 40 k-points) on 4 vCPUs (Intel Xeon).", "s-dftd3, D3 dispersion energies at several volumes (20 atoms): 1 s on 4 vCPUs (AMD EPYC).", "Together these used 7.5 vCPU-minutes."]}}